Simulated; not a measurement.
{"formula": "Ca2Ni4SnGe3", "space_group": "P-4m2", "property": "Mössbauer parameters", "of": {"nucleus": "119Sn"}, "method": {"name": "r²SCAN", "program": "dft", "known_error": "In our tests its isomer shifts missed 27 measured ones by 0.12 mm/s on average, and its splittings were typically a quarter off, and too large for tin(II)."}, "notes": ["The parameters are for atoms at rest. Velocities are for the γ ray of 23.87 keV. The splitting has the sign of eQVzz, for the excited level's tabulated quadrupole moment Q of −132 mb (Stone, IAEA, INDC(NDS)-0833, 2021).", "The isomer shift is against CaSnO₃ or SnO₂, from the density at the nucleus by a straight line that is fitted to the measured shifts of 27 sites. How well it ranks similar crystals hasn't been tested.", "Spin–orbit coupling is left out, which can move the gradients at and beside Sn. In our tests it moved some heavy elements' by next to nothing, and Bi's in Bi₂Se₃ by over half."], "values": {"sites": {"Sn": {"isomer_shift_mm_per_s": 1.7, "quadrupole_splitting_mm_per_s": 1.38, "Vzz_1e21_V_per_m2": -16.6, "asymmetry": 0, "Vzz_axis": "along c"}}}, "structure": {"cell": {"a": 4.14, "c": 9.881}, "sites": [["Ca", "2g", 0, 0.5, 0.2389], ["Ni", "1a", 0, 0, 0], ["Ni", "1b", 0.5, 0.5, 0], ["Ni", "2g", 0, 0.5, 0.6423], ["Sn", "1c", 0.5, 0.5, 0.5], ["Ge", "1d", 0, 0, 0.5], ["Ge", "2g", 0, 0.5, 0.8813]], "relaxed_in": "r²SCAN", "starting_structure": "a calculated one from the Alexandria database"}, "ground_state": {"method": "r²SCAN", "program": "dft", "energy_above_hull_meV_per_atom": 36, "magnetic_order": "none"}, "notes_on_the_results": {"notes": ["By Löwdin's projections, Sn's valence shell holds 1.37 s and 2.89 p electrons, of which the p orbital along the axis of Vzz holds 1.16 electrons, and the two across it 0.87 each on average. These counts move charge from anions to cations, so they compare only between sites with like neighbours, and to about 0.03 electron. In our tests such counts followed large changes of a gradient, but not always those of about 10%. In a few test crystals an s electron was worth about +3.6 mm/s of shift, and a p electron −0.4."]}, "run_times": {"this_property": ["r²SCAN single point with electric field gradients, 2 runs (10 atoms): 27 s (1,152 k-points) and 37 s (2,352 k-points) on 16 vCPUs (AMD EPYC).", "r²SCAN single point (10 atoms, 576 k-points): 54 s on 4 vCPUs (AMD EPYC).", "Together these used 21 vCPU-minutes."]}}